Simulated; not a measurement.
{"formula": "Rb3TiOF5", "space_group": "I4mm", "property": "electric field gradients and quadrupole couplings", "method": {"name": "r²SCAN", "program": "dft", "known_error": "In our tests on 74 crystals, 83 quadrupole couplings of various elements lay typically 10% from the measured ones, and within 25% four times in five, though small ones can be far off."}, "notes": ["The gradients are for atoms at rest. Vzz is the tensor's principal value of largest size. A coupling is the size of eQVzz/h, for the isotope's tabulated quadrupole moment Q (Stone, IAEA, INDC(NDS)-0833, 2021). A site's number counts its element's sites in the structure's order.", "The remaining notes are on the crystal's structure and ground state.", "In a wide-gap oxide of Ti, V, Nb, Ta, Mo or W, the gap in r²SCAN is typically 0 to 15% below the measured edge of absorption, by our tests."], "structure": {"cell": {"a": 6.41, "c": 9.167}, "sites": [["Rb", "2a", 0, 0, 0], ["Rb", "4b", 0, 0.5, 0.2382], ["Ti", "2a", 0, 0, 0.4863], ["O", "2a", 0, 0, 0.3007], ["F", "2a", 0, 0, 0.7152], ["F", "8c", 0.2114, 0.2114, 0.5128]], "relaxed_in": "r²SCAN", "starting_structure": "a calculated one from the Open Quantum Materials Database"}, "values": {"sites": {"Rb1": {"Vzz_1e21_V_per_m2": -1.71, "asymmetry": 0.0, "isotope": "87Rb", "quadrupole_coupling_size_MHz": 5.51, "highest_NQR_line_MHz": 2.76}, "Rb2": {"Vzz_1e21_V_per_m2": 1.79, "asymmetry": 0.32, "isotope": "87Rb", "quadrupole_coupling_size_MHz": 5.78, "highest_NQR_line_MHz": 2.94}, "Ti": {"Vzz_1e21_V_per_m2": -6.96, "asymmetry": 0.0, "Vzz_axis": "along c (towards a neighbouring O)", "isotope": "49Ti", "quadrupole_coupling_size_MHz": 41.6, "highest_NQR_line_MHz": 8.91}, "O": {"Vzz_1e21_V_per_m2": -3.15, "asymmetry": 0.0, "isotope": "17O", "quadrupole_coupling_size_MHz": 1.95, "highest_NQR_line_MHz": 0.585}, "F1": {"Vzz_1e21_V_per_m2": 1.84, "asymmetry": 0.0}, "F2": {"Vzz_1e21_V_per_m2": 3.92, "asymmetry": 0.69}}}, "ground_state": {"method": "r²SCAN", "program": "dft", "energy_above_hull_meV_per_atom": 0, "magnetic_order": "none"}, "run_times": {"this_property": ["r²SCAN single point with electric field gradients (10 atoms, 200 k-points): 15 s on 4 vCPUs (Intel Xeon)."]}}